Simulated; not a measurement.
{"material": "SrTiO₃/KTaO₃ on KTaO₃(001)", "family": "junctions of perovskite oxides", "design": {"substrate": "KTaO3", "face": "001", "first": "SrTiO3", "second": "KTaO3"}, "junction": "SrTiO₃/KTaO₃ on KTaO₃(001)", "structure": "perovskite", "substrate": "KTaO₃", "face": "(001)", "method": {"program": "dft", "version": "0.2.0 for most permittivities and relaxations of superlattices", "settings": "PAW at 520 eV. Each layer is relaxed in r²SCAN as a strained bulk crystal. Its band edges are those of a dielectric-dependent hybrid, which is PBE0 with its share of exact exchange set once to the inverse of the layer's electronic permittivity in r²SCAN. r²SCAN adds the shifts from a finer k-mesh and from spin–orbit coupling. The potentials at the atoms of an r²SCAN superlattice line up the two layers, whose middles are held while the interfaces relax, and the barriers are the mean of its two interfaces'."}, "check_against_measurements": {"summary": "The barrier for holes was compared with five measured junctions (Schafranek et al., 2011; Treske et al., 2015; Baniecki et al., 2017; Kim et al., 2019; Hoffmann et al., 2026), which are too few for a verdict. Two of the five are photoemission values that their authors think 0.3 and 0.4 eV too small, and two more junctions were left out since laboratories disagree. Its mean error was 0.58 eV in a value, more than the measured values' mean size of 0.34 eV, and 0.43 eV in a change between two junctions, which beats predicting no change (0.73 eV) only through one of the five. Two barriers calculated as 1.1 eV were measured as 0.16 and 0.30 eV, and one calculated as −0.54 eV as 0.15 eV. HSE06, which hadn't been chosen beforehand, did better on the same five, with 0.37 eV in a value and 0.16 eV in a change. The barrier for electrons did worse than predicting no change, with a mean error of 1.2 eV on six junctions, whose values were derived from valence offsets and gaps, or from tunnelling fits that their authors call underestimates (Kim et al., 2017 and 2019; Cho et al., 2021). Alloys and the gaps are unchecked.", "properties": {"barrier for holes": {"bar": "missed, with too few cases, an error in a change of 0.43 eV, against a bar of 0.35 and 0.73 for predicting no change, and an error in a value of 0.58 eV, against a bar of 0.17", "least_change_taken_as_resolved": "0.75 eV"}}, "failed": {"barrier for electrons": "an error in a change of 0.83 eV, against a bar of 0.13 and 0.27 for predicting no change"}}, "warnings": "An alloy is one small ordered cell, the interfaces are undoped, and the atoms don't vibrate. Whether a layer could be grown, or would relax its strain, separate or take another structure, is untested. Each bulk layer keeps a centre of inversion, so a ferroelectric is calculated unpolarised. The superlattice's free planes can polarise. In five junctions with a titanate, barring their moves in the plane changed the r²SCAN line-up by up to 0.05 eV. Relaxed in the DFT code's r²SCAN, eleven alloys' lattice constants lay from 0.1% below to 0.8% above the interpolated ones, so an alloy's strains can be out by that much. Two B cations in equal amounts are in rock-salt order, whose gap may be far from a random alloy's. The layers share an AO plane at one interface and a BO₂ plane at the other, and the barriers are the mean of the two. Those planes leave no charge even where the cations' valences differ, so any electron gas is left out.", "definitions": "The barrier for electrons is the second layer's conduction edge less the first's, and that for holes is the first's valence edge less the second's. Of the four methods, the last is the result, and the only one that the check against measurements speaks of. The substrate only sets the lattice in the plane. Strain is positive under tension, against a lattice that in an alloy is interpolated linearly between calculated ones.", "barriers_from_the_first_layer_into_the_second_eV": {"r²SCAN": {"electrons": 0.158, "holes": 0.242}, "HSE06": {"electrons": 0.021, "holes": 0.249}, "dielectric-dependent hybrid": {"electrons": 0.145, "holes": 0.401}, "that hybrid with spin–orbit coupling": {"electrons": 0.002, "holes": 0.402}}, "calculated_alignment": "between straddling and staggered, as one barrier is under 0.1 eV", "layers": [{"material": "SrTiO₃", "is_an_ordered_model_of_an_alloy": false, "strains_along_the_cell_vectors_in_the_plane_percent": [2.15, 2.15], "principal_strains_in_the_plane_percent": [2.15, 2.15], "strain_along_the_growth_percent": -1.34, "mean_bonds_A": {"Ti–O": 1.976}, "mean_B_O_B_angles_degrees": {"in the plane": 174.3, "across the plane": 171.3}, "electronic_permittivity_r2scan": 5.69, "share_of_exact_exchange": 0.176, "orbitals_of_the_edges_r2scan": {"valence": {"O 2p": 0.998}, "conduction": {"O 2p": 0.008, "Ti 3d": 0.992}}, "gap_eV": {"r²SCAN": 2.226, "HSE06": 3.309, "dielectric-dependent hybrid": 3.376, "that hybrid with spin–orbit coupling": 3.371}, "structure_before_relaxing_A": {"symbols": ["O", "O", "O", "O", "O", "O", "O", "O", "O", "O", "O", "O", "Ti", "Ti", "Ti", "Ti", "Sr", "Sr", "Sr", "Sr"], "cell": [[5.643, 0.0, 0.0], [0.0, 5.643, 0.0], [0.0, 0.0, 7.712735]], "positions": [[1.269675, 1.551825, -0.192821], [4.091175, 1.269675, 0.192821], [1.551825, 4.373325, -0.192821], [4.373325, 4.091175, 0.192821], [0.282146, 0.0, 1.928184], [2.539354, 2.8215, 1.928184], [1.269675, 1.551825, 4.049189], [4.091175, 1.269675, 3.663546], [1.551825, 4.373325, 4.049189], [4.373325, 4.091175, 3.663546], [-0.282146, 0.0, 5.784551], [3.103646, 2.8215, 5.784551], [0.0, 0.0, 0.0], [2.8215, 2.8215, 0.0], [0.0, 0.0, 3.856367], [2.8215, 2.8215, 3.856367], [2.8215, 0.0, 1.928184], [0.0, 2.8215, 1.928184], [2.8215, 0.0, 5.784551], [0.0, 2.8215, 5.784551]]}, "structure_after_relaxing_A": {"symbols": ["O", "O", "O", "O", "O", "O", "O", "O", "O", "O", "O", "O", "Ti", "Ti", "Ti", "Ti", "Sr", "Sr", "Sr", "Sr"], "cell": [[5.643, 0.0, 0.0], [0.0, 5.643, 0.0], [0.0, 0.0, 7.70737]], "positions": [[1.410666, 1.41084, 7.608095], [4.232166, 1.41066, 0.099275], [1.410834, 4.23234, 7.608095], [4.232334, 4.23216, 0.099275], [0.146539, 3e-05, 1.926843], [2.674961, 2.82153, 1.926843], [1.410666, 1.41084, 3.95296], [4.232166, 1.41066, 3.75441], [1.410834, 4.23234, 3.95296], [4.232334, 4.23216, 3.75441], [5.496461, -3e-05, 5.780528], [2.968039, 2.82147, 5.780528], [0.0, 0.0, 0.0], [2.8215, 2.8215, 0.0], [0.0, -0.0, 3.853685], [2.8215, 2.8215, 3.853685], [2.817383, -4.8e-05, 1.926843], [0.004117, 2.821452, 1.926843], [2.825617, 4.8e-05, 5.780528], [-0.004117, 2.821548, 5.780528]]}}, {"material": "KTaO₃", "is_an_ordered_model_of_an_alloy": false, "strains_along_the_cell_vectors_in_the_plane_percent": [0.0, 0.0], "principal_strains_in_the_plane_percent": [0.0, 0.0], "strain_along_the_growth_percent": -0.0, "mean_bonds_A": {"Ta–O": 1.995}, "mean_B_O_B_angles_degrees": {"in the plane": 180.0, "across the plane": 180.0}, "electronic_permittivity_r2scan": 4.91, "share_of_exact_exchange": 0.204, "orbitals_of_the_edges_r2scan": {"valence": {"O 2p": 1.0}, "conduction": {"Ta 5d": 1.0}}, "gap_eV": {"r²SCAN": 2.626, "HSE06": 3.579, "dielectric-dependent hybrid": 3.922, "that hybrid with spin–orbit coupling": 3.775}, "structure_before_relaxing_A": {"symbols": ["O", "O", "O", "O", "O", "O", "O", "O", "O", "O", "O", "O", "Ta", "Ta", "Ta", "Ta", "K", "K", "K", "K"], "cell": [[5.643, 0.0, 0.0], [0.0, 5.643, 0.0], [0.0, 0.0, 7.98]], "positions": [[1.269675, 1.551825, -0.19951], [4.091175, 1.269675, 0.19951], [1.551825, 4.373325, -0.19951], [4.373325, 4.091175, 0.19951], [0.282136, 0.0, 1.995], [2.539364, 2.8215, 1.995], [1.269675, 1.551825, 4.18951], [4.091175, 1.269675, 3.79049], [1.551825, 4.373325, 4.18951], [4.373325, 4.091175, 3.79049], [-0.282136, 0.0, 5.985], [3.103636, 2.8215, 5.985], [0.0, 0.0, 0.0], [2.8215, 2.8215, 0.0], [0.0, 0.0, 3.99], [2.8215, 2.8215, 3.99], [2.8215, 0.0, 1.995], [0.0, 2.8215, 1.995], [2.8215, 0.0, 5.985], [0.0, 2.8215, 5.985]]}, "structure_after_relaxing_A": {"symbols": ["O", "O", "O", "O", "O", "O", "O", "O", "O", "O", "O", "O", "Ta", "Ta", "Ta", "Ta", "K", "K", "K", "K"], "cell": [[5.643, 0.0, 0.0], [0.0, 5.643, 0.0], [0.0, 0.0, 7.979833]], "positions": [[1.410542, 1.410984, 7.979311], [4.232042, 1.410516, 0.000522], [1.410958, 4.232484, 7.979311], [4.232458, 4.232016, 0.000522], [0.000791, -5.2e-05, 1.994958], [2.820709, 2.821448, 1.994958], [1.410542, 1.410984, 3.990439], [4.232042, 1.410516, 3.989395], [1.410958, 4.232484, 3.990439], [4.232458, 4.232016, 3.989395], [5.642209, 5.2e-05, 5.984875], [2.822291, 2.821552, 5.984875], [0.0, -0.0, 0.0], [2.8215, 2.8215, 0.0], [0.0, -0.0, 3.989917], [2.8215, 2.8215, 3.989917], [2.821659, -0.000217, 1.994958], [-0.000159, 2.821283, 1.994958], [2.821341, 0.000217, 5.984875], [0.000159, 2.821717, 5.984875]]}}], "superlattice": {"thicknesses_A": {"KTaO₃": 21.9, "SrTiO₃": 25.0}, "atoms_held": [1, 3, 6, 8, 11, 14, 17, 20, 23, 26, 29, 31, 34, 36, 39, 42, 45, 48, 51, 53, 56, 59, 63, 66, 70, 73, 76, 79, 82, 85, 89, 92, 95, 98, 102, 105, 108, 111, 115, 118], "structure_before_relaxing_A": {"symbols": ["O", "O", "O", "O", "O", "O", "O", "O", "O", "O", "O", "O", "O", "O", "O", "O", "O", "O", "O", "O", "O", "O", "O", "O", "O", "O", "O", "O", "O", "O", "O", "O", "O", "Ta", "Ta", "Ta", "Ta", "Ta", "Ta", "Ta", "Ta", "Ta", "Ta", "Ta", "K", "K", "K", "K", "K", "K", "K", "K", "K", "K", "K", "O", "O", "O", "O", "O", "O", "O", "O", "O", "O", "O", "O", "O", "O", "O", "O", "O", "O", "O", "O", "O", "O", "O", "O", "O", "O", "O", "O", "O", "O", "O", "O", "O", "O", "O", "O", "O", "O", "O", "Ti", "Ti", "Ti", "Ti", "Ti", "Ti", "Ti", "Ti", "Ti", "Ti", "Ti", "Ti", "Ti", "Sr", "Sr", "Sr", "Sr", "Sr", "Sr", "Sr", "Sr", "Sr", "Sr", "Sr", "Sr", "Sr"], "cell": [[5.643, 0.0, 0.0], [0.0, 5.643, 0.0], [0.0, 0.0, 46.993493]], "positions": [[1.410542, 1.410984, 46.992971], [1.410542, 1.410984, 7.979311], [1.410542, 1.410984, 15.959144], [4.232042, 1.410516, 7.980355], [4.232042, 1.410516, 15.960188], [1.410958, 4.232484, 46.992971], [1.410958, 4.232484, 7.979311], [1.410958, 4.232484, 15.959144], [4.232458, 4.232016, 7.980355], [4.232458, 4.232016, 15.960188], [0.000791, 5.642948, 1.994958], [0.000791, 5.642948, 9.974791], [0.000791, 5.642948, 17.954624], [2.820709, 2.821448, 1.994958], [2.820709, 2.821448, 9.974791], [2.820709, 2.821448, 17.954624], [1.410542, 1.410984, 3.990439], [1.410542, 1.410984, 11.970272], [1.410542, 1.410984, 19.950105], [4.232042, 1.410516, 3.989395], [4.232042, 1.410516, 11.969228], [4.232042, 1.410516, 19.949061], [1.410958, 4.232484, 3.990439], [1.410958, 4.232484, 11.970272], [1.410958, 4.232484, 19.950105], [4.232458, 4.232016, 3.989395], [4.232458, 4.232016, 11.969228], [4.232458, 4.232016, 19.949061], [5.642209, 5.2e-05, 5.984875], [5.642209, 5.2e-05, 13.964708], [2.822291, 2.821552, 5.984875], [2.822291, 2.821552, 13.964708], [2.822291, 2.821552, 21.944541], [-0.0, -0.0, -0.0], [-0.0, -0.0, 7.979833], [-0.0, -0.0, 15.959666], [2.8215, 2.8215, 7.979833], [2.8215, 2.8215, 15.959666], [-0.0, -0.0, 3.989917], [-0.0, -0.0, 11.96975], [-0.0, -0.0, 19.949583], [2.8215, 2.8215, 3.989917], [2.8215, 2.8215, 11.96975], [2.8215, 2.8215, 19.949583], [2.821659, 5.642783, 1.994958], [2.821659, 5.642783, 9.974791], [2.821659, 5.642783, 17.954624], [5.642841, 2.821283, 1.994958], [5.642841, 2.821283, 9.974791], [5.642841, 2.821283, 17.954624], [2.821341, 0.000217, 5.984875], [2.821341, 0.000217, 13.964708], [0.000159, 2.821717, 5.984875], [0.000159, 2.821717, 13.964708], [0.000159, 2.821717, 21.944541], [1.410666, 1.41084, 23.772108], [1.410666, 1.41084, 31.479478], [1.410666, 1.41084, 39.186848], [4.232166, 1.41066, 23.970658], [4.232166, 1.41066, 31.678028], [4.232166, 1.41066, 39.385398], [4.232166, 1.41066, 0.099275], [1.410834, 4.23234, 23.772108], [1.410834, 4.23234, 31.479478], [1.410834, 4.23234, 39.186848], [4.232334, 4.23216, 23.970658], [4.232334, 4.23216, 31.678028], [4.232334, 4.23216, 39.385398], [4.232334, 4.23216, 0.099275], [0.146539, 3e-05, 25.798226], [0.146539, 3e-05, 33.505596], [0.146539, 3e-05, 41.212966], [2.674961, 2.82153, 25.798226], [2.674961, 2.82153, 33.505596], [2.674961, 2.82153, 41.212966], [1.410666, 1.41084, 27.824343], [1.410666, 1.41084, 35.531713], [1.410666, 1.41084, 43.239083], [4.232166, 1.41066, 27.625793], [4.232166, 1.41066, 35.333163], [4.232166, 1.41066, 43.040533], [1.410834, 4.23234, 27.824343], [1.410834, 4.23234, 35.531713], [1.410834, 4.23234, 43.239083], [4.232334, 4.23216, 27.625793], [4.232334, 4.23216, 35.333163], [4.232334, 4.23216, 43.040533], [5.496461, 5.64297, 21.944541], [5.496461, 5.64297, 29.651911], [5.496461, 5.64297, 37.359281], [5.496461, 5.64297, 45.066651], [2.968039, 2.82147, 29.651911], [2.968039, 2.82147, 37.359281], [2.968039, 2.82147, 45.066651], [-0.0, -0.0, 23.871383], [-0.0, -0.0, 31.578753], [-0.0, -0.0, 39.286123], [2.8215, 2.8215, 23.871383], [2.8215, 2.8215, 31.578753], [2.8215, 2.8215, 39.286123], [2.8215, 2.8215, -0.0], [-0.0, -0.0, 27.725068], [-0.0, -0.0, 35.432438], [-0.0, -0.0, 43.139808], [2.8215, 2.8215, 27.725068], [2.8215, 2.8215, 35.432438], [2.8215, 2.8215, 43.139808], [2.817383, 5.642952, 25.798226], [2.817383, 5.642952, 33.505596], [2.817383, 5.642952, 41.212966], [0.004117, 2.821452, 25.798226], [0.004117, 2.821452, 33.505596], [0.004117, 2.821452, 41.212966], [2.825617, 4.8e-05, 21.944541], [2.825617, 4.8e-05, 29.651911], [2.825617, 4.8e-05, 37.359281], [2.825617, 4.8e-05, 45.066651], [5.638883, 2.821548, 29.651911], [5.638883, 2.821548, 37.359281], [5.638883, 2.821548, 45.066651]]}, "structure_after_relaxing_A": {"symbols": ["O", "O", "O", "O", "O", "O", "O", "O", "O", "O", "O", "O", "O", "O", "O", "O", "O", "O", "O", "O", "O", "O", "O", "O", "O", "O", "O", "O", "O", "O", "O", "O", "O", "Ta", "Ta", "Ta", "Ta", "Ta", "Ta", "Ta", "Ta", "Ta", "Ta", "Ta", "K", "K", "K", "K", "K", "K", "K", "K", "K", "K", "K", "O", "O", "O", "O", "O", "O", "O", "O", "O", "O", "O", "O", "O", "O", "O", "O", "O", "O", "O", "O", "O", "O", "O", "O", "O", "O", "O", "O", "O", "O", "O", "O", "O", "O", "O", "O", "O", "O", "O", "Ti", "Ti", "Ti", "Ti", "Ti", "Ti", "Ti", "Ti", "Ti", "Ti", "Ti", "Ti", "Ti", "Sr", "Sr", "Sr", "Sr", "Sr", "Sr", "Sr", "Sr", "Sr", "Sr", "Sr", "Sr", "Sr"], "cell": [[5.643, 0.0, 0.0], [0.0, 5.643, 0.0], [0.0, 0.0, 46.993493]], "positions": [[1.385346, 1.408094, 46.897423], [1.410542, 1.410984, 7.979311], [1.410494, 1.411043, 15.954305], [4.232042, 1.410516, 7.980355], [4.233005, 1.411251, 15.961907], [1.385762, 4.235374, 46.897423], [1.410958, 4.232484, 7.979311], [1.41091, 4.232425, 15.954305], [4.232458, 4.232016, 7.980355], [4.233421, 4.231281, 15.961907], [0.014637, 5.642948, 2.009329], [0.000791, 5.642948, 9.974791], [0.010873, 5.642948, 17.949565], [2.802476, 2.821448, 1.996862], [2.820709, 2.821448, 9.974791], [2.807403, 2.821448, 17.949085], [1.411538, 1.408017, 3.998958], [1.410542, 1.410984, 11.970272], [1.431061, 1.390648, 19.987424], [4.237459, 1.409195, 3.987609], [4.232042, 1.410516, 11.969228], [4.21508, 1.393472, 19.94432], [1.411954, 4.235451, 3.998958], [1.410958, 4.232484, 11.970272], [1.431477, 4.25282, 19.987424], [4.237875, 4.233337, 3.987609], [4.232458, 4.232016, 11.969228], [4.215496, 4.24906, 19.94432], [5.640709, 5.2e-05, 5.990166], [5.642209, 5.2e-05, 13.964708], [2.825116, 2.821552, 5.987784], [2.822291, 2.821552, 13.964708], [2.853131, 2.821552, 21.899028], [0.044692, 0.0, 0.05594], [0.0, 0.0, 7.979833], [0.004668, 0.0, 15.956755], [2.8215, 2.8215, 7.979833], [2.824355, 2.8215, 15.957298], [0.006318, 0.0, 4.016921], [0.0, 0.0, 11.96975], [0.029266, 0.0, 19.954423], [2.826269, 2.8215, 3.96998], [2.8215, 2.8215, 11.96975], [2.853536, 2.8215, 19.954814], [2.835064, 5.642783, 1.990569], [2.821659, 5.642783, 9.974791], [2.828956, 5.642783, 17.935652], [5.663411, 2.821283, 1.988584], [5.642841, 2.821283, 9.974791], [5.650592, 2.821283, 17.948133], [2.82338, 0.000217, 5.987028], [2.821341, 0.000217, 13.964708], [0.001108, 2.821717, 5.986935], [0.000159, 2.821717, 13.964708], [0.037096, 2.821717, 21.991775], [1.41033, 1.366427, 23.847798], [1.410666, 1.41084, 31.479478], [1.371201, 1.399746, 39.188623], [4.177867, 1.408931, 23.955629], [4.232166, 1.41066, 31.678028], [4.195829, 1.419353, 39.385119], [4.206796, 1.414777, -0.015013], [1.410498, 4.276753, 23.847798], [1.410834, 4.23234, 31.479478], [1.371369, 4.243434, 39.188623], [4.178035, 4.233889, 23.955629], [4.232334, 4.23216, 31.678028], [4.195997, 4.223467, 39.385119], [4.206964, 4.228043, -0.015013], [0.107798, 3e-05, 25.805292], [0.146539, 3e-05, 33.505596], [0.13459, 3e-05, 41.211013], [2.711098, 2.82153, 25.804514], [2.674961, 2.82153, 33.505596], [2.680316, 2.82153, 41.212344], [1.452326, 1.423222, 27.821075], [1.410666, 1.41084, 35.531713], [1.439888, 1.418834, 43.219731], [4.27372, 1.401312, 27.645535], [4.232166, 1.41066, 35.333163], [4.265168, 1.399593, 43.055171], [1.452494, 4.219958, 27.821075], [1.410834, 4.23234, 35.531713], [1.440056, 4.224346, 43.219731], [4.273888, 4.241508, 27.645535], [4.232334, 4.23216, 35.333163], [4.265336, 4.243227, 43.055171], [5.563559, 5.64297, 21.896088], [5.526423, 5.64297, 29.658528], [5.496461, 5.64297, 37.359281], [5.543949, 5.64297, 45.056991], [2.984789, 2.82147, 29.657678], [2.968039, 2.82147, 37.359281], [2.918593, 2.82147, 45.074317], [0.150835, 0.0, 23.888721], [0.0, 0.0, 31.578753], [0.093844, 0.0, 39.269143], [2.948683, 2.8215, 23.900932], [2.8215, 2.8215, 31.578753], [2.919794, 2.8215, 39.301791], [2.905267, 2.8215, 0.056951], [-0.110096, 0.0, 27.724666], [0.0, 0.0, 35.432438], [-0.098407, 0.0, 43.108586], [2.719764, 2.8215, 27.740791], [2.8215, 2.8215, 35.432438], [2.714455, 2.8215, 43.166184], [2.826122, 5.642952, 25.813744], [2.817383, 5.642952, 33.505596], [2.809546, 5.642952, 41.216921], [0.019851, 2.821452, 25.77303], [0.004117, 2.821452, 33.505596], [0.007241, 2.821452, 41.205071], [2.898236, 4.8e-05, 22.050381], [2.787955, 4.8e-05, 29.667564], [2.825617, 4.8e-05, 37.359281], [2.811657, 4.8e-05, 45.063721], [5.602785, 2.821548, 29.656099], [5.638883, 2.821548, 37.359281], [5.617638, 2.821548, 45.053582]]}}, "run_times": ["r²SCAN relaxation of a strained layer in the DFT code, 4 runs (20 atoms): 20 to 55 s each on 16 vCPUs (AMD EPYC, Intel Xeon).", "r²SCAN bands and permittivity of a strained layer in the DFT code, 2 runs (20 atoms): 50 to 62 s each on 16 vCPUs (AMD EPYC).", "r²SCAN, HSE06, dielectric-dependent hybrid and spin–orbit levels of a strained layer in the DFT code, 2 runs (20 atoms): 100 to 105 s each on 16 vCPUs (AMD EPYC).", "r²SCAN relaxation of the superlattice (120 atoms): 304 s on 16 vCPUs (AMD EPYC)."]}